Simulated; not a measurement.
{"formula": "WO3", "space_group": "P6_3cm", "property": "spontaneous polarisation and its reversal", "method": {"name": "r²SCAN, by the Berry phase along a path from a relaxed non-polar structure, at 0 K", "program": "The DFT code, with our own scripts for that structure, the path, the branch and the barrier", "known_error": "In our tests on 22 ferroelectric phases, the polarisation at 0 K was typically 28% from the one measured at finite temperature and usually too high, by half or more in all five with barriers under 5 meV per atom. At worst it was 6.6 times the measured one in SrBi₂Ta₂O₉ and 3.5 times in Sn₂P₂S₆, or 1.9 and 2.3 times other published values, which we took up only after seeing those misses. No measurement tests the barrier or the field."}, "notes": ["The polarisation is the change from the reference, a non-polar structure halfway to the reversed crystal, on the one branch that the Berry phase follows over 6 points of a path from there to the crystal, which are interpolated and not relaxed. It is the charge that this route carries, and one that moves other atoms, or turns whole molecules, can give another size or the opposite sign.", "The reference was relaxed with its symmetry held, and is given with its own axes, origin and order of sites.", "The shifts of the crystal's sites run from the reference to the crystal, and are measured from the mean of the O atoms.", "The reference is the top of the path. Another route could be easier.", "The ideal field comes from the path's steepest slope of the energy against the polarisation, with the whole crystal turning over at once. Real crystals switch at far lower fields, by moving the walls between domains, if they don't break down first.", "The search went on to far references, which take a large shear, or a shift of over 1.2 Å for some atom or 0.56 Å as a root mean square.", "Of four far references that were found, DFT was given only the one that a learned potential, PET-OMat, chose after relaxing each itself. No value here is the potential's.", "References were sought only in the crystal's primitive cell. An antipolar order that needs a larger cell wasn't tried, and could lie far lower, even below the crystal.", "The values leave out spin–orbit coupling.", "The remaining notes are on the crystal's structure and ground state.", "The gap in r²SCAN is typically 20 to 30% too narrow, by our tests.", "With spin–orbit coupling a gap in r²SCAN is usually too narrow, so it needn't be nearer the real one than the gap without."], "caution": "The crystal's structure or ground state is in some doubt; see the notes after the results.", "structure": {"cell": {"a": 7.385, "c": 7.674}, "sites": [["W", "6c", 0.471, 0, 0], ["O", "6c", 0.4969, 0, 0.2303], ["O", "12d", 0.2086, 0.4253, 0.4775]], "relaxed_in": "r²SCAN", "starting_structure": "a calculated one from the Materials Project"}, "values": {"spontaneous_polarisation_μC_per_cm2": 42.8, "switching_barrier_upper_bound_meV_per_atom": 4.3, "polar_well_depth_upper_bound_meV_per_atom": 4.3, "ideal_switching_field_upper_bound_MV_per_cm": 1.7, "its_components_along_the_axes_μC_per_cm2": {"c": 42.8}, "quanta_between_branches_μC_per_cm2": {"c": 33.9}, "shifts_along_the_polarisation_Å": {"W": 0.17, "O1": 0.01, "O2": -0.01}, "reference_band_gap_eV": 1.53, "reference_energy_above_the_crystal_meV_per_atom": 4.3, "reference_structure": {"space_group": "P6_3/mcm", "cell": {"a": 7.453, "c": 7.498}, "sites": [["W", "6g", 0.4639, 0, 0.25], ["O", "6f", 0.5, 0, 0], ["O", "12j", 0.2075, 0.7841, 0.25]]}}, "ground_state": {"method": "r²SCAN", "program": "dft", "energy_above_hull_meV_per_atom": 11, "magnetic_order": "none"}, "notes_on_the_results": {"notes": ["The path has a gap at every point that was calculated.", "Another reference, in space group P6/mmm, lies 36.5 meV per atom above the crystal. Its unrelaxed path's barrier is 36.5 meV per atom. It gives the same polarisation.", "A far one, in space group C2/m, lies 806 meV per atom above the crystal. It gives no polarisation, since it has no gap, or one under 0.15 eV, in r²SCAN (whose gaps are usually too narrow).", "The remaining notes are on the crystal's structure and ground state.", "The crystal lies 11 meV per atom above another structure of this formula, a measured one (COD 2106293) in space group P-1."]}, "run_times": {"this_property": ["r²SCAN relaxation, 2 runs (24 atoms, 3×3×3 k-mesh): 15 s (6 steps) and 17 s (7 steps) on 4 vCPUs (AMD EPYC).", "r²SCAN relaxation, 3 runs (24 atoms): from 7 s (4×4×4 k-mesh, 2 steps) to 26 s (108 k-points, 5 steps) on 16 vCPUs (AMD EPYC), summing to 57 s.", "r²SCAN single point, 3 runs: from 8 s (12 atoms, 250 k-points) to 18 s (24 atoms, 5×5×5 k-mesh) on 4 vCPUs (AMD EPYC), summing to 43 s.", "r²SCAN single point (24 atoms, 240 k-points): 34 s on 16 vCPUs (AMD EPYC).", "r²SCAN single point with band energies (24 atoms, 3×3×3 k-mesh, bands at 28 k-points): 6 s on 16 vCPUs (AMD EPYC).", "r²SCAN single point with band energies, 3 runs: from 10 s (24 atoms, 3×3×3 k-mesh, bands at 3 k-points) to 15 s (12 atoms, 200 k-points, bands at 88 k-points) on 4 vCPUs (AMD EPYC), summing to 36 s.", "r²SCAN single point with Berry-phase polarisation, 11 runs (24 atoms, 5×5×5 k-mesh): 13 to 28 s each on 4 vCPUs (AMD EPYC), summing to 3.9 min.", "The learned potential PET-OMat, screening of polarisation-switching paths (24 atoms, 4 paths): 34 s on 4 vCPUs (AMD EPYC).", "Together these used 51 vCPU-minutes."]}}